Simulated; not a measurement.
{"material": "amorphous Zr₀.₇Mg₀.₃O₁.₇ on 4H-SiC", "family": "amorphous insulators on GaN and silicon carbide", "design": {"channel": "4H-SiC", "host": "Zr", "guest": "Mg", "share": 0.3, "nitrogen": 0}, "what": "one periodic stack of amorphous Zr₀.₇Mg₀.₃O₁.₇ and 4H-SiC(0001), with two interfaces", "formula": "Mg11Zr26C120H24O75Si120", "method": "Quenched from the melt with the learned potential PET-MAD, and partly relaxed in r²SCAN with the channel's inner planes held. The barriers use this stack's line-up, HSE06 edges for the channel, and dielectric-dependent PBE0 edges for the vibrating glass. The channel is two mirrored halves, whose backs are capped with hydrogen and face each other across a gap.", "check_against_measurements": {"summary": "Barriers for holes were compared with 18 photoemission values from three groups, mostly of simple oxides on GaN. A change of insulator within one group's values was 0.63 eV off, against 1.03 eV for predicting no change, but among the metal oxides alone it was hardly better than predicting no change. Barriers for electrons failed the same check (1.6 eV off, no better than no change), and oxynitrides, the interface's own dipole and the other properties are unchecked.", "properties": {"barrier for holes": {"bar": "missed, with an error in a change of 0.63 eV, where 0.5 was allowed and predicting no change gives 1.03", "least_change_taken_as_resolved": "0.65 eV"}}, "failed": {"barrier for electrons": "an error in a change of 1.63 eV, against a bar of 0.50 and 1.60 for predicting no change"}}, "known_limit": "Against 12 measured cases on GaN and SiC, ten of this method's conduction edges were within about 0.8 eV, as often high as low. MgO's was about 3 eV too low, and that of an oxide of Al and Ti 1.5 eV too high. So a change in the barrier for electrons between insulators was no better than predicting none.", "caveats": ["By our own rule, a cell is partly crystallised if its cations' strongest Bragg peak is over half a perfect crystal's. Glassy ones have 0.15 to 0.4 of it, and some lie between.", "The hybrid's gaps of these glasses can miss those of real films by about 2 eV either way. Silica's is 9.9 eV against a measured 8.9 (Afanas'ev and Stesmans, 2000), and MgO's barriers on GaN are 2.3 eV for holes and 0.1 for electrons, against a measured 1.2 and 2.8 (Supardan and colleagues, 2019)."], "quench_ps": 13.8, "partly_crystallised": false, "strongest_bragg_peak_of_the_cations": 0.336, "barriers_ev": {"electrons": 0.283, "holes": 2.296}, "r2scan_gap_at_one_k_point_ev": 2.548, "largest_force_left_ev_angstrom": 0.056, "structure_from_learned_potential": {"lattice_angstrom": [[9.228, 5.328, 0.0], [-9.228, 5.328, 0.0], [0.0, 0.0, 45.726]], "sites_fractional": [["Si", 0.997, 0.5, 0.5995], ["Si", 0.1635, 0.8294, 0.5993], ["Si", 0.001, 0.001, 0.5997], ["Si", 0.1655, 0.3351, 0.5995], ["Si", 0.3329, 0.6647, 0.6011], ["Si", 0.3349, 0.1658, 0.5999], ["Si", 0.4995, 0.5005, 0.5985], ["Si", 0.6676, 0.8352, 0.5986], ["Si", 0.5037, 0.9983, 0.6006], ["Si", 0.6638, 0.3304, 0.6011], ["Si", 0.8322, 0.6657, 0.5992], ["Si", 0.8355, 0.1693, 0.599], ["C", 0.166, 0.6645, 0.5862], ["C", 0.3342, 0.9976, 0.5866], ["C", 0.1683, 0.1682, 0.5863], ["C", 0.3325, 0.5002, 0.5856], ["C", 0.4989, 0.8314, 0.5862], ["C", 0.4999, 0.3328, 0.5861], ["C", 0.6674, 0.668, 0.5854], ["C", 0.8346, 0.0019, 0.5857], ["C", 0.667, 0.1662, 0.5861], ["C", 0.8304, 0.498, 0.5862], ["C", 0.999, 0.8327, 0.5856], ["C", 0.9996, 0.3351, 0.5855], ["Si", 0.1667, 0.6661, 0.5446], ["Si", 0.3336, 0.9995, 0.5448], ["Si", 0.1673, 0.1671, 0.5446], ["Si", 0.333, 0.5001, 0.5444], ["Si", 0.4993, 0.8329, 0.5446], ["Si", 0.4999, 0.333, 0.5446], ["Si", 0.6669, 0.667, 0.5442], ["Si", 0.8336, 0.0004, 0.5443], ["Si", 0.6665, 0.1666, 0.5446], ["Si", 0.8325, 0.4993, 0.5446], ["Si", 0.9998, 0.8332, 0.5443], ["Si", 0.9999, 0.3338, 0.5443], ["C", 0.1667, 0.5, 0.5306], ["C", 0.3333, 0.8333, 0.5306], ["C", 0.1667, 1.0, 0.5306], ["C", 0.3333, 0.3333, 0.5306], ["C", 0.5, 0.6667, 0.5306], ["C", 0.5, 0.1667, 0.5306], ["C", 0.6667, 0.5, 0.5306], ["C", 0.8333, 0.8333, 0.5306], ["C", 0.6667, 1.0, 0.5306], ["C", 0.8333, 0.3333, 0.5306], ["C", 0.0, 0.6667, 0.5306], ["C", 0.0, 0.1667, 0.5306], ["Si", 0.1667, 0.5, 0.4892], ["Si", 0.3333, 0.8333, 0.4892], ["Si", 0.1667, 1.0, 0.4892], ["Si", 0.3333, 0.3333, 0.4892], ["Si", 0.5, 0.6667, 0.4892], ["Si", 0.5, 0.1667, 0.4892], ["Si", 0.6667, 0.5, 0.4892], ["Si", 0.8333, 0.8333, 0.4892], ["Si", 0.6667, 1.0, 0.4892], ["Si", 0.8333, 0.3333, 0.4892], ["Si", 0.0, 0.6667, 0.4892], ["Si", 0.0, 0.1667, 0.4892], ["C", 0.1667, 0.6667, 0.4754], ["C", 0.3333, 0.0, 0.4754], ["C", 0.1667, 0.1667, 0.4754], ["C", 0.3333, 0.5, 0.4754], ["C", 0.5, 0.8333, 0.4754], ["C", 0.5, 0.3333, 0.4754], ["C", 0.6667, 0.6667, 0.4754], ["C", 0.8333, 0.0, 0.4754], ["C", 0.6667, 0.1667, 0.4754], ["C", 0.8333, 0.5, 0.4754], ["C", 0.0, 0.8333, 0.4754], ["C", 0.0, 0.3333, 0.4754], ["Si", 0.1667, 0.6667, 0.4341], ["Si", 0.3333, 0.0, 0.4341], ["Si", 0.1667, 0.1667, 0.4341], ["Si", 0.3333, 0.5, 0.4341], ["Si", 0.5, 0.8333, 0.4341], ["Si", 0.5, 0.3333, 0.4341], ["Si", 0.6667, 0.6667, 0.4341], ["Si", 0.8333, 0.0, 0.4341], ["Si", 0.6667, 0.1667, 0.4341], ["Si", 0.8333, 0.5, 0.4341], ["Si", 0.0, 0.8333, 0.4341], ["Si", 0.0, 0.3333, 0.4341], ["C", 1.0, 0.5, 0.4205], ["C", 0.1667, 0.8333, 0.4205], ["C", 0.0, 0.0, 0.4205], ["C", 0.1667, 0.3333, 0.4205], ["C", 0.3333, 0.6667, 0.4205], ["C", 0.3333, 0.1667, 0.4205], ["C", 0.5, 0.5, 0.4205], ["C", 0.6667, 0.8333, 0.4205], ["C", 0.5, 1.0, 0.4205], ["C", 0.6667, 0.3333, 0.4205], ["C", 0.8333, 0.6667, 0.4205], ["C", 0.8333, 0.1667, 0.4205], ["Si", 1.0, 0.5, 0.3791], ["Si", 0.1667, 0.8333, 0.3791], ["Si", 0.0, 0.0, 0.3791], ["Si", 0.1667, 0.3333, 0.3791], ["Si", 0.3333, 0.6667, 0.3791], ["Si", 0.3333, 0.1667, 0.3791], ["Si", 0.5, 0.5, 0.3791], ["Si", 0.6667, 0.8333, 0.3791], ["Si", 0.5, 1.0, 0.3791], ["Si", 0.6667, 0.3333, 0.3791], ["Si", 0.8333, 0.6667, 0.3791], ["Si", 0.8333, 0.1667, 0.3791], ["C", 0.1667, 0.6667, 0.3653], ["C", 0.3333, 0.0, 0.3653], ["C", 0.1667, 0.1667, 0.3653], ["C", 0.3333, 0.5, 0.3653], ["C", 0.5, 0.8333, 0.3653], ["C", 0.5, 0.3333, 0.3653], ["C", 0.6667, 0.6667, 0.3653], ["C", 0.8333, 0.0, 0.3653], ["C", 0.6667, 0.1667, 0.3653], ["C", 0.8333, 0.5, 0.3653], ["C", 0.0, 0.8333, 0.3653], ["C", 0.0, 0.3333, 0.3653], ["H", 0.1667, 0.6667, 0.3419], ["H", 0.3333, 0.0, 0.3419], ["H", 0.1667, 0.1667, 0.3419], ["H", 0.3333, 0.5, 0.3419], ["H", 0.5, 0.8333, 0.3419], ["H", 0.5, 0.3333, 0.3419], ["H", 0.6667, 0.6667, 0.3419], ["H", 0.8333, 0.0, 0.3419], ["H", 0.6667, 0.1667, 0.3419], ["H", 0.8333, 0.5, 0.3419], ["H", 0.0, 0.8333, 0.3419], ["H", 0.0, 0.3333, 0.3419], ["Si", 0.9985, 0.4972, 0.9971], ["Si", 0.1649, 0.835, 0.9999], ["Si", 0.0036, 0.0075, 0.0022], ["Si", 0.1687, 0.3374, 0.0018], ["Si", 0.3355, 0.6678, 0.0003], ["Si", 0.3337, 0.1679, 0.0004], ["Si", 0.5015, 0.5, 0.0008], ["Si", 0.6628, 0.8293, 0.0008], ["Si", 0.5016, 0.999, 0.9974], ["Si", 0.6673, 0.3363, 0.9975], ["Si", 0.8337, 0.6712, 0.0008], ["Si", 0.832, 0.1646, 0.999], ["C", 0.1645, 0.6655, 0.012], ["C", 0.3347, 0.9999, 0.0126], ["C", 0.1703, 0.1713, 0.0152], ["C", 0.3361, 0.5029, 0.0144], ["C", 0.4996, 0.8349, 0.0139], ["C", 0.5017, 0.3334, 0.0133], ["C", 0.6659, 0.6662, 0.0146], ["C", 0.8311, 0.9992, 0.0135], ["C", 0.6665, 0.1681, 0.0118], ["C", 0.8346, 0.5012, 0.012], ["C", 0.0017, 0.8374, 0.0145], ["C", 0.9974, 0.3328, 0.013], ["Si", 0.1657, 0.6661, 0.0544], ["Si", 0.3339, 0.9998, 0.0545], ["Si", 0.1677, 0.1675, 0.0558], ["Si", 0.3342, 0.5008, 0.0554], ["Si", 0.4998, 0.8339, 0.055], ["Si", 0.5007, 0.3333, 0.0549], ["Si", 0.6664, 0.6665, 0.0555], ["Si", 0.8326, 1.0, 0.0551], ["Si", 0.6664, 0.167, 0.0541], ["Si", 0.8337, 0.4997, 0.0542], ["Si", 0.0006, 0.834, 0.0554], ["Si", 0.9989, 0.3334, 0.0547], ["C", 0.1667, 0.5, 0.0687], ["C", 0.3333, 0.8333, 0.0687], ["C", 0.1667, 1.0, 0.0687], ["C", 0.3333, 0.3333, 0.0687], ["C", 0.5, 0.6667, 0.0687], ["C", 0.5, 0.1667, 0.0687], ["C", 0.6667, 0.5, 0.0687], ["C", 0.8333, 0.8333, 0.0687], ["C", 0.6667, 1.0, 0.0687], ["C", 0.8333, 0.3333, 0.0687], ["C", 0.0, 0.6667, 0.0687], ["C", 0.0, 0.1667, 0.0687], ["Si", 0.1667, 0.5, 0.1101], ["Si", 0.3333, 0.8333, 0.1101], ["Si", 0.1667, 1.0, 0.1101], ["Si", 0.3333, 0.3333, 0.1101], ["Si", 0.5, 0.6667, 0.1101], ["Si", 0.5, 0.1667, 0.1101], ["Si", 0.6667, 0.5, 0.1101], ["Si", 0.8333, 0.8333, 0.1101], ["Si", 0.6667, 1.0, 0.1101], ["Si", 0.8333, 0.3333, 0.1101], ["Si", 0.0, 0.6667, 0.1101], ["Si", 0.0, 0.1667, 0.1101], ["C", 0.1667, 0.6667, 0.1239], ["C", 0.3333, 0.0, 0.1239], ["C", 0.1667, 0.1667, 0.1239], ["C", 0.3333, 0.5, 0.1239], ["C", 0.5, 0.8333, 0.1239], ["C", 0.5, 0.3333, 0.1239], ["C", 0.6667, 0.6667, 0.1239], ["C", 0.8333, 0.0, 0.1239], ["C", 0.6667, 0.1667, 0.1239], ["C", 0.8333, 0.5, 0.1239], ["C", 0.0, 0.8333, 0.1239], ["C", 0.0, 0.3333, 0.1239], ["Si", 0.1667, 0.6667, 0.1652], ["Si", 0.3333, 0.0, 0.1652], ["Si", 0.1667, 0.1667, 0.1652], ["Si", 0.3333, 0.5, 0.1652], ["Si", 0.5, 0.8333, 0.1652], ["Si", 0.5, 0.3333, 0.1652], ["Si", 0.6667, 0.6667, 0.1652], ["Si", 0.8333, 0.0, 0.1652], ["Si", 0.6667, 0.1667, 0.1652], ["Si", 0.8333, 0.5, 0.1652], ["Si", 0.0, 0.8333, 0.1652], ["Si", 0.0, 0.3333, 0.1652], ["C", 1.0, 0.5, 0.1788], ["C", 0.1667, 0.8333, 0.1788], ["C", 0.0, 0.0, 0.1788], ["C", 0.1667, 0.3333, 0.1788], ["C", 0.3333, 0.6667, 0.1788], ["C", 0.3333, 0.1667, 0.1788], ["C", 0.5, 0.5, 0.1788], ["C", 0.6667, 0.8333, 0.1788], ["C", 0.5, 1.0, 0.1788], ["C", 0.6667, 0.3333, 0.1788], ["C", 0.8333, 0.6667, 0.1788], ["C", 0.8333, 0.1667, 0.1788], ["Si", 1.0, 0.5, 0.2203], ["Si", 0.1667, 0.8333, 0.2203], ["Si", 0.0, 0.0, 0.2203], ["Si", 0.1667, 0.3333, 0.2203], ["Si", 0.3333, 0.6667, 0.2203], ["Si", 0.3333, 0.1667, 0.2203], ["Si", 0.5, 0.5, 0.2203], ["Si", 0.6667, 0.8333, 0.2203], ["Si", 0.5, 1.0, 0.2203], ["Si", 0.6667, 0.3333, 0.2203], ["Si", 0.8333, 0.6667, 0.2203], ["Si", 0.8333, 0.1667, 0.2203], ["C", 0.1667, 0.6667, 0.234], ["C", 0.3333, 0.0, 0.234], ["C", 0.1667, 0.1667, 0.234], ["C", 0.3333, 0.5, 0.234], ["C", 0.5, 0.8333, 0.234], ["C", 0.5, 0.3333, 0.234], ["C", 0.6667, 0.6667, 0.234], ["C", 0.8333, 0.0, 0.234], ["C", 0.6667, 0.1667, 0.234], ["C", 0.8333, 0.5, 0.234], ["C", 0.0, 0.8333, 0.234], ["C", 0.0, 0.3333, 0.234], ["H", 0.1667, 0.6667, 0.2574], ["H", 0.3333, 0.0, 0.2574], ["H", 0.1667, 0.1667, 0.2574], ["H", 0.3333, 0.5, 0.2574], ["H", 0.5, 0.8333, 0.2574], ["H", 0.5, 0.3333, 0.2574], ["H", 0.6667, 0.6667, 0.2574], ["H", 0.8333, 0.0, 0.2574], ["H", 0.6667, 0.1667, 0.2574], ["H", 0.8333, 0.5, 0.2574], ["H", 0.0, 0.8333, 0.2574], ["H", 0.0, 0.3333, 0.2574], ["Mg", 0.7187, 0.2822, 0.7159], ["O", 0.0089, 0.004, 0.6351], ["O", 0.7799, 0.4609, 0.8062], ["O", 0.151, 0.8168, 0.6353], ["O", 0.1941, 0.7851, 0.8203], ["Mg", 0.0008, 0.8142, 0.8315], ["Zr", 0.3583, 0.7702, 0.8835], ["O", 0.0013, 0.4876, 0.96], ["O", 0.2309, 0.0296, 0.7564], ["O", 0.265, 0.5716, 0.9102], ["O", 0.5064, 0.5005, 0.9648], ["O", 0.8833, 0.6312, 0.852], ["Zr", 0.5569, 0.1787, 0.8765], ["O", 0.1327, 0.03, 0.9145], ["O", 0.0132, 0.4237, 0.8256], ["O", 0.3993, 0.3053, 0.7881], ["Zr", 0.5054, 0.1543, 0.6658], ["O", 0.1664, 0.0107, 0.8183], ["O", 0.6005, 0.5716, 0.7561], ["O", 0.3847, 0.6601, 0.7817], ["O", 0.1302, 0.6564, 0.6891], ["O", 0.3653, 0.3445, 0.7329], ["O", 0.6495, 0.3139, 0.6367], ["Zr", 0.3758, 0.4723, 0.7691], ["O", 0.5301, 0.805, 0.9088], ["Zr", 0.4185, 0.2044, 0.7495], ["O", 0.152, 0.34, 0.7529], ["O", 0.835, 0.9081, 0.916], ["O", 0.6833, 0.3955, 0.888], ["O", 0.4881, 0.5724, 0.6877], ["O", 0.93, 0.1601, 0.6888], ["Mg", 0.3422, 0.0036, 0.939], ["Zr", 0.2222, 0.6159, 0.8086], ["Zr", 0.6589, 0.6711, 0.6626], ["O", 0.8947, 0.4204, 0.6955], ["Zr", 0.0212, 0.3165, 0.7867], ["O", 0.3296, 0.9739, 0.6786], ["Zr", 0.8006, 0.7035, 0.884], ["O", 0.1494, 0.2429, 0.8616], ["O", 0.2121, 0.1456, 0.6923], ["Mg", 0.1559, 0.4241, 0.877], ["O", 0.5193, 0.998, 0.6367], ["Mg", 0.3315, 0.4902, 0.6591], ["O", 0.0022, 0.8229, 0.6843], ["O", 0.3289, 0.1667, 0.9642], ["Mg", 0.0045, 0.0612, 0.8852], ["O", 0.8394, 0.6937, 0.9659], ["O", 0.969, 0.4246, 0.8882], ["Mg", 0.2858, 0.7862, 0.6617], ["Mg", 0.555, 0.4697, 0.7121], ["Mg", 0.1764, 0.667, 0.9406], ["O", 0.5036, 0.9927, 0.9614], ["Zr", 0.042, 0.9789, 0.7745], ["O", 0.4571, 0.1765, 0.9131], ["Zr", 0.8659, 0.439, 0.8512], ["O", 0.407, 0.1845, 0.8465], ["O", 0.8141, 0.2004, 0.7756], ["O", 0.742, 0.8536, 0.6898], ["O", 0.9689, 0.0056, 0.737], ["O", 0.1728, 0.3427, 0.9665], ["Mg", 0.056, 0.5875, 0.7297], ["O", 0.2653, 0.8305, 0.9115], ["Zr", 0.3487, 0.9953, 0.8227], ["Zr", 0.7821, 0.5855, 0.7717], ["Zr", 0.4435, 0.6018, 0.9328], ["O", 0.0488, 0.1425, 0.7985], ["Zr", 0.7414, 0.014, 0.6676], ["O", 0.3367, 0.6634, 0.9644], ["O", 0.3395, 0.1544, 0.6359], ["O", 0.4491, 0.9608, 0.8584], ["O", 0.4761, 0.0866, 0.7879], ["O", 0.748, 0.5871, 0.6912], ["Zr", 0.9809, 0.854, 0.9395], ["O", 0.8247, 0.6583, 0.6353], ["O", 0.8258, 0.1538, 0.9623], ["O", 0.1575, 0.8364, 0.9632], ["O", 0.0191, 0.0282, 0.9666], ["O", 0.1595, 0.3485, 0.6352], ["O", 0.7016, 0.2336, 0.8405], ["O", 0.5004, 0.5127, 0.634], ["Zr", 0.1927, 0.2135, 0.9375], ["O", 0.8482, 0.1772, 0.6355], ["Zr", 0.9054, 0.3126, 0.9265], ["O", 0.9218, 0.6664, 0.7399], ["Zr", 0.6821, 0.2502, 0.7944], ["O", 0.6164, 0.5966, 0.9105], ["O", 0.2443, 0.4151, 0.8078], ["Zr", 0.9402, 0.6178, 0.6706], ["O", 0.529, 0.2642, 0.7054], ["O", 0.9852, 0.4975, 0.6361], ["O", 0.9383, 0.7008, 0.9102], ["O", 0.6745, 0.8425, 0.6348], ["O", 0.6469, 0.82, 0.9649], ["Mg", 0.8726, 0.8101, 0.7146], ["Zr", 0.1547, 0.9922, 0.6629], ["O", 0.6608, 0.3365, 0.7553], ["Zr", 0.2411, 0.2308, 0.8259], ["O", 0.9014, 0.7838, 0.7928], ["Zr", 0.6923, 0.9672, 0.9331], ["O", 0.0791, 0.5287, 0.7719], ["O", 0.6676, 0.3483, 0.9612], ["O", 0.6493, 0.1081, 0.6893], ["O", 0.173, 0.4028, 0.6908], ["O", 0.0274, 0.231, 0.9143], ["O", 0.2738, 0.6122, 0.8528], ["Zr", 0.0034, 0.3514, 0.6656], ["O", 0.3656, 0.3804, 0.9185], ["Zr", 0.5651, 0.3886, 0.9274], ["Zr", 0.1138, 0.2193, 0.7151], ["O", 0.9111, 0.8856, 0.861], ["O", 0.7163, 0.1459, 0.908], ["O", 0.3315, 0.6614, 0.6371]]}, "structure_after_r2scan": {"lattice_angstrom": [[9.228, 5.328, 0.0], [-9.228, 5.328, 0.0], [0.0, 0.0, 45.726]], "sites_fractional": [["Si", 0.9965, 0.4997, 0.5995], ["Si", 0.1631, 0.8295, 0.5992], ["Si", 0.0003, 0.0004, 0.5995], ["Si", 0.1653, 0.335, 0.5994], ["Si", 0.3327, 0.665, 0.6009], ["Si", 0.3343, 0.1655, 0.5997], ["Si", 0.499, 0.5002, 0.5985], ["Si", 0.667, 0.8349, 0.5986], ["Si", 0.5028, 0.9983, 0.6003], ["Si", 0.6632, 0.3301, 0.6009], ["Si", 0.832, 0.6654, 0.5991], ["Si", 0.835, 0.1685, 0.5989], ["C", 0.1656, 0.6645, 0.5862], ["C", 0.3336, 0.9976, 0.5864], ["C", 0.1676, 0.1679, 0.5863], ["C", 0.3322, 0.5, 0.5856], ["C", 0.4988, 0.8315, 0.5861], ["C", 0.4993, 0.3327, 0.586], ["C", 0.667, 0.6677, 0.5855], ["C", 0.8341, 0.0014, 0.5857], ["C", 0.6669, 0.1662, 0.5861], ["C", 0.8301, 0.4978, 0.5862], ["C", 0.9986, 0.8325, 0.5856], ["C", 0.9992, 0.3347, 0.5856], ["Si", 0.1666, 0.666, 0.5446], ["Si", 0.3335, 0.9994, 0.5448], ["Si", 0.1672, 0.1671, 0.5447], ["Si", 0.3329, 0.5001, 0.5444], ["Si", 0.4993, 0.8328, 0.5446], ["Si", 0.4998, 0.333, 0.5446], ["Si", 0.6668, 0.667, 0.5442], ["Si", 0.8335, 0.0003, 0.5443], ["Si", 0.6666, 0.1666, 0.5446], ["Si", 0.8324, 0.4992, 0.5446], ["Si", 0.9996, 0.8331, 0.5444], ["Si", 0.9997, 0.3337, 0.5443], ["C", 0.1667, 0.5, 0.5306], ["C", 0.3333, 0.8333, 0.5306], ["C", 0.1667, 1.0, 0.5306], ["C", 0.3333, 0.3333, 0.5306], ["C", 0.5, 0.6667, 0.5306], ["C", 0.5, 0.1667, 0.5306], ["C", 0.6667, 0.5, 0.5306], ["C", 0.8333, 0.8333, 0.5306], ["C", 0.6667, 1.0, 0.5306], ["C", 0.8333, 0.3333, 0.5306], ["C", 0.0, 0.6667, 0.5306], ["C", 0.0, 0.1667, 0.5306], ["Si", 0.1667, 0.5, 0.4892], ["Si", 0.3333, 0.8333, 0.4892], ["Si", 0.1667, 1.0, 0.4892], ["Si", 0.3333, 0.3333, 0.4892], ["Si", 0.5, 0.6667, 0.4892], ["Si", 0.5, 0.1667, 0.4892], ["Si", 0.6667, 0.5, 0.4892], ["Si", 0.8333, 0.8333, 0.4892], ["Si", 0.6667, 1.0, 0.4892], ["Si", 0.8333, 0.3333, 0.4892], ["Si", 0.0, 0.6667, 0.4892], ["Si", 0.0, 0.1667, 0.4892], ["C", 0.1667, 0.6667, 0.4754], ["C", 0.3333, 0.0, 0.4754], ["C", 0.1667, 0.1667, 0.4754], ["C", 0.3333, 0.5, 0.4754], ["C", 0.5, 0.8333, 0.4754], ["C", 0.5, 0.3333, 0.4754], ["C", 0.6667, 0.6667, 0.4754], ["C", 0.8333, 0.0, 0.4754], ["C", 0.6667, 0.1667, 0.4754], ["C", 0.8333, 0.5, 0.4754], ["C", 0.0, 0.8333, 0.4754], ["C", 0.0, 0.3333, 0.4754], ["Si", 0.1667, 0.6667, 0.4341], ["Si", 0.3333, 0.0, 0.4341], ["Si", 0.1667, 0.1667, 0.4341], ["Si", 0.3333, 0.5, 0.4341], ["Si", 0.5, 0.8333, 0.4341], ["Si", 0.5, 0.3333, 0.4341], ["Si", 0.6667, 0.6667, 0.4341], ["Si", 0.8333, 0.0, 0.4341], ["Si", 0.6667, 0.1667, 0.4341], ["Si", 0.8333, 0.5, 0.4341], ["Si", 0.0, 0.8333, 0.4341], ["Si", 0.0, 0.3333, 0.4341], ["C", 1.0, 0.5, 0.4205], ["C", 0.1667, 0.8333, 0.4205], ["C", 0.0, 0.0, 0.4205], ["C", 0.1667, 0.3333, 0.4205], ["C", 0.3333, 0.6667, 0.4205], ["C", 0.3333, 0.1667, 0.4205], ["C", 0.5, 0.5, 0.4205], ["C", 0.6667, 0.8333, 0.4205], ["C", 0.5, 1.0, 0.4205], ["C", 0.6667, 0.3333, 0.4205], ["C", 0.8333, 0.6667, 0.4205], ["C", 0.8333, 0.1667, 0.4205], ["Si", 1.0, 0.5, 0.3791], ["Si", 0.1667, 0.8333, 0.3791], ["Si", 0.0, 0.0, 0.3791], ["Si", 0.1667, 0.3333, 0.3791], ["Si", 0.3333, 0.6667, 0.3791], ["Si", 0.3333, 0.1667, 0.3791], ["Si", 0.5, 0.5, 0.3791], ["Si", 0.6667, 0.8333, 0.3791], ["Si", 0.5, 1.0, 0.3791], ["Si", 0.6667, 0.3333, 0.3791], ["Si", 0.8333, 0.6667, 0.3791], ["Si", 0.8333, 0.1667, 0.3791], ["C", 0.1667, 0.6667, 0.3653], ["C", 0.3333, 0.0, 0.3653], ["C", 0.1667, 0.1667, 0.3653], ["C", 0.3333, 0.5, 0.3653], ["C", 0.5, 0.8333, 0.3653], ["C", 0.5, 0.3333, 0.3653], ["C", 0.6667, 0.6667, 0.3653], ["C", 0.8333, 0.0, 0.3653], ["C", 0.6667, 0.1667, 0.3653], ["C", 0.8333, 0.5, 0.3653], ["C", 0.0, 0.8333, 0.3653], ["C", 0.0, 0.3333, 0.3653], ["H", 0.1667, 0.6667, 0.3419], ["H", 0.3333, 0.0, 0.3419], ["H", 0.1667, 0.1667, 0.3419], ["H", 0.3333, 0.5, 0.3419], ["H", 0.5, 0.8333, 0.3419], ["H", 0.5, 0.3333, 0.3419], ["H", 0.6667, 0.6667, 0.3419], ["H", 0.8333, 0.0, 0.3419], ["H", 0.6667, 0.1667, 0.3419], ["H", 0.8333, 0.5, 0.3419], ["H", 0.0, 0.8333, 0.3419], ["H", 0.0, 0.3333, 0.3419], ["Si", 0.9986, 0.4962, 0.9971], ["Si", 0.1654, 0.8339, 0.9999], ["Si", 0.003, 0.0059, 0.0018], ["Si", 0.1687, 0.3364, 0.0015], ["Si", 0.3363, 0.6668, 0.0002], ["Si", 0.3335, 0.1668, 0.0003], ["Si", 0.502, 0.4992, 0.0007], ["Si", 0.6635, 0.8286, 0.0009], ["Si", 0.5022, 0.9981, 0.9976], ["Si", 0.6674, 0.3354, 0.9976], ["Si", 0.8339, 0.67, 0.0003], ["Si", 0.832, 0.1638, 0.999], ["C", 0.1653, 0.6647, 0.0119], ["C", 0.3349, 0.9992, 0.0126], ["C", 0.1696, 0.1699, 0.0149], ["C", 0.3362, 0.5017, 0.0143], ["C", 0.5001, 0.8338, 0.0139], ["C", 0.5014, 0.3324, 0.0133], ["C", 0.6666, 0.6654, 0.0144], ["C", 0.8315, 0.9986, 0.0135], ["C", 0.6669, 0.1676, 0.0119], ["C", 0.8348, 0.5006, 0.0119], ["C", 0.0017, 0.8363, 0.0142], ["C", 0.9978, 0.332, 0.0129], ["Si", 0.1658, 0.6658, 0.0544], ["Si", 0.3339, 0.9997, 0.0545], ["Si", 0.1675, 0.1673, 0.0556], ["Si", 0.3342, 0.5005, 0.0553], ["Si", 0.4998, 0.8336, 0.055], ["Si", 0.5005, 0.333, 0.0548], ["Si", 0.6664, 0.6663, 0.0553], ["Si", 0.8326, 0.9998, 0.055], ["Si", 0.6665, 0.1669, 0.0541], ["Si", 0.8337, 0.4996, 0.0542], ["Si", 0.0005, 0.8339, 0.0552], ["Si", 0.9988, 0.3331, 0.0546], ["C", 0.1667, 0.5, 0.0687], ["C", 0.3333, 0.8333, 0.0687], ["C", 0.1667, 1.0, 0.0687], ["C", 0.3333, 0.3333, 0.0687], ["C", 0.5, 0.6667, 0.0687], ["C", 0.5, 0.1667, 0.0687], ["C", 0.6667, 0.5, 0.0687], ["C", 0.8333, 0.8333, 0.0687], ["C", 0.6667, 1.0, 0.0687], ["C", 0.8333, 0.3333, 0.0687], ["C", 0.0, 0.6667, 0.0687], ["C", 0.0, 0.1667, 0.0687], ["Si", 0.1667, 0.5, 0.1101], ["Si", 0.3333, 0.8333, 0.1101], ["Si", 0.1667, 1.0, 0.1101], ["Si", 0.3333, 0.3333, 0.1101], ["Si", 0.5, 0.6667, 0.1101], ["Si", 0.5, 0.1667, 0.1101], ["Si", 0.6667, 0.5, 0.1101], ["Si", 0.8333, 0.8333, 0.1101], ["Si", 0.6667, 1.0, 0.1101], ["Si", 0.8333, 0.3333, 0.1101], ["Si", 0.0, 0.6667, 0.1101], ["Si", 0.0, 0.1667, 0.1101], ["C", 0.1667, 0.6667, 0.1239], ["C", 0.3333, 0.0, 0.1239], ["C", 0.1667, 0.1667, 0.1239], ["C", 0.3333, 0.5, 0.1239], ["C", 0.5, 0.8333, 0.1239], ["C", 0.5, 0.3333, 0.1239], ["C", 0.6667, 0.6667, 0.1239], ["C", 0.8333, 0.0, 0.1239], ["C", 0.6667, 0.1667, 0.1239], ["C", 0.8333, 0.5, 0.1239], ["C", 0.0, 0.8333, 0.1239], ["C", 0.0, 0.3333, 0.1239], ["Si", 0.1667, 0.6667, 0.1652], ["Si", 0.3333, 0.0, 0.1652], ["Si", 0.1667, 0.1667, 0.1652], ["Si", 0.3333, 0.5, 0.1652], ["Si", 0.5, 0.8333, 0.1652], ["Si", 0.5, 0.3333, 0.1652], ["Si", 0.6667, 0.6667, 0.1652], ["Si", 0.8333, 0.0, 0.1652], ["Si", 0.6667, 0.1667, 0.1652], ["Si", 0.8333, 0.5, 0.1652], ["Si", 0.0, 0.8333, 0.1652], ["Si", 0.0, 0.3333, 0.1652], ["C", 1.0, 0.5, 0.1788], ["C", 0.1667, 0.8333, 0.1788], ["C", 0.0, 0.0, 0.1788], ["C", 0.1667, 0.3333, 0.1788], ["C", 0.3333, 0.6667, 0.1788], ["C", 0.3333, 0.1667, 0.1788], ["C", 0.5, 0.5, 0.1788], ["C", 0.6667, 0.8333, 0.1788], ["C", 0.5, 1.0, 0.1788], ["C", 0.6667, 0.3333, 0.1788], ["C", 0.8333, 0.6667, 0.1788], ["C", 0.8333, 0.1667, 0.1788], ["Si", 1.0, 0.5, 0.2203], ["Si", 0.1667, 0.8333, 0.2203], ["Si", 0.0, 0.0, 0.2203], ["Si", 0.1667, 0.3333, 0.2203], ["Si", 0.3333, 0.6667, 0.2203], ["Si", 0.3333, 0.1667, 0.2203], ["Si", 0.5, 0.5, 0.2203], ["Si", 0.6667, 0.8333, 0.2203], ["Si", 0.5, 1.0, 0.2203], ["Si", 0.6667, 0.3333, 0.2203], ["Si", 0.8333, 0.6667, 0.2203], ["Si", 0.8333, 0.1667, 0.2203], ["C", 0.1667, 0.6667, 0.234], ["C", 0.3333, 0.0, 0.234], ["C", 0.1667, 0.1667, 0.234], ["C", 0.3333, 0.5, 0.234], ["C", 0.5, 0.8333, 0.234], ["C", 0.5, 0.3333, 0.234], ["C", 0.6667, 0.6667, 0.234], ["C", 0.8333, 0.0, 0.234], ["C", 0.6667, 0.1667, 0.234], ["C", 0.8333, 0.5, 0.234], ["C", 0.0, 0.8333, 0.234], ["C", 0.0, 0.3333, 0.234], ["H", 0.1667, 0.6667, 0.2574], ["H", 0.3333, 0.0, 0.2574], ["H", 0.1667, 0.1667, 0.2574], ["H", 0.3333, 0.5, 0.2574], ["H", 0.5, 0.8333, 0.2574], ["H", 0.5, 0.3333, 0.2574], ["H", 0.6667, 0.6667, 0.2574], ["H", 0.8333, 0.0, 0.2574], ["H", 0.6667, 0.1667, 0.2574], ["H", 0.8333, 0.5, 0.2574], ["H", 0.0, 0.8333, 0.2574], ["H", 0.0, 0.3333, 0.2574], ["Mg", 0.7191, 0.2828, 0.7151], ["O", 0.0074, 0.0025, 0.635], ["O", 0.7834, 0.4584, 0.8062], ["O", 0.1514, 0.8184, 0.6352], ["O", 0.193, 0.7828, 0.8214], ["Mg", 0.9999, 0.8135, 0.8315], ["Zr", 0.3604, 0.7689, 0.8839], ["O", 0.0022, 0.4866, 0.96], ["O", 0.2362, 0.0287, 0.7564], ["O", 0.265, 0.5688, 0.9098], ["O", 0.5076, 0.4988, 0.9647], ["O", 0.8688, 0.6303, 0.8517], ["Zr", 0.5604, 0.1733, 0.8776], ["O", 0.1334, 0.0287, 0.9142], ["O", 0.018, 0.427, 0.8275], ["O", 0.4041, 0.3068, 0.7885], ["Zr", 0.5045, 0.1539, 0.6652], ["O", 0.1693, 0.0097, 0.8184], ["O", 0.603, 0.5666, 0.7561], ["O", 0.3855, 0.6586, 0.7822], ["O", 0.1315, 0.6579, 0.6886], ["O", 0.3642, 0.3415, 0.7333], ["O", 0.6482, 0.3131, 0.6365], ["Zr", 0.3767, 0.4708, 0.7694], ["O", 0.5318, 0.803, 0.9091], ["Zr", 0.4228, 0.2043, 0.7497], ["O", 0.1521, 0.344, 0.7532], ["O", 0.8345, 0.9023, 0.9153], ["O", 0.6873, 0.3886, 0.889], ["O", 0.4883, 0.5726, 0.6876], ["O", 0.9308, 0.1605, 0.6891], ["Mg", 0.3459, 0.0027, 0.9396], ["Zr", 0.2231, 0.6158, 0.8089], ["Zr", 0.6589, 0.6692, 0.6623], ["O", 0.8978, 0.4207, 0.6958], ["Zr", 0.0256, 0.3172, 0.7883], ["O", 0.3288, 0.9752, 0.6788], ["Zr", 0.7991, 0.7152, 0.884], ["O", 0.1528, 0.2459, 0.8613], ["O", 0.2116, 0.1501, 0.6913], ["Mg", 0.1544, 0.4267, 0.8751], ["O", 0.5156, 0.9974, 0.6365], ["Mg", 0.3316, 0.4922, 0.659], ["O", 0.0024, 0.8233, 0.6842], ["O", 0.3276, 0.1637, 0.9641], ["Mg", 0.0083, 0.0643, 0.8847], ["O", 0.8411, 0.6905, 0.9653], ["O", 0.971, 0.4274, 0.8886], ["Mg", 0.2883, 0.7891, 0.6615], ["Mg", 0.5542, 0.4697, 0.7121], ["Mg", 0.1794, 0.6636, 0.9408], ["O", 0.5042, 0.9907, 0.9617], ["Zr", 0.0467, 0.9786, 0.7744], ["O", 0.4586, 0.1747, 0.9134], ["Zr", 0.863, 0.4423, 0.8521], ["O", 0.4083, 0.1811, 0.8469], ["O", 0.8188, 0.1937, 0.7786], ["O", 0.7424, 0.8524, 0.6898], ["O", 0.9739, 0.0053, 0.737], ["O", 0.174, 0.3422, 0.9661], ["Mg", 0.0561, 0.5804, 0.7291], ["O", 0.2664, 0.8289, 0.9118], ["Zr", 0.3504, 0.9934, 0.8233], ["Zr", 0.7859, 0.583, 0.7718], ["Zr", 0.4425, 0.5971, 0.9327], ["O", 0.0568, 0.1437, 0.7982], ["Zr", 0.742, 0.0127, 0.6676], ["O", 0.3383, 0.6617, 0.9643], ["O", 0.338, 0.1537, 0.6358], ["O", 0.4533, 0.9589, 0.8587], ["O", 0.4788, 0.0833, 0.7887], ["O", 0.7482, 0.586, 0.691], ["Zr", 0.9861, 0.8504, 0.9395], ["O", 0.8248, 0.658, 0.6353], ["O", 0.8259, 0.1528, 0.9623], ["O", 0.1589, 0.8342, 0.9631], ["O", 0.0172, 0.0247, 0.966], ["O", 0.1596, 0.349, 0.6352], ["O", 0.7046, 0.2359, 0.8413], ["O", 0.4998, 0.5117, 0.634], ["Zr", 0.1907, 0.2103, 0.9375], ["O", 0.8478, 0.1756, 0.6355], ["Zr", 0.9053, 0.3121, 0.9264], ["O", 0.9219, 0.6592, 0.7396], ["Zr", 0.6848, 0.246, 0.7952], ["O", 0.6149, 0.5929, 0.9099], ["O", 0.2472, 0.4146, 0.8082], ["Zr", 0.9421, 0.6188, 0.6706], ["O", 0.5288, 0.2642, 0.7056], ["O", 0.985, 0.4963, 0.6361], ["O", 0.938, 0.7046, 0.9087], ["O", 0.6739, 0.8418, 0.6349], ["O", 0.6499, 0.8192, 0.965], ["Mg", 0.8727, 0.8096, 0.7145], ["Zr", 0.154, 0.9927, 0.6626], ["O", 0.664, 0.3288, 0.7555], ["Zr", 0.2462, 0.2298, 0.8262], ["O", 0.9058, 0.7826, 0.7922], ["Zr", 0.696, 0.9651, 0.9333], ["O", 0.0781, 0.5272, 0.7728], ["O", 0.668, 0.3457, 0.9613], ["O", 0.6502, 0.1093, 0.6887], ["O", 0.173, 0.4045, 0.6909], ["O", 0.0236, 0.2256, 0.9143], ["O", 0.2829, 0.615, 0.8526], ["Zr", 0.0041, 0.3502, 0.6651], ["O", 0.3665, 0.3769, 0.9188], ["Zr", 0.5668, 0.3869, 0.9277], ["Zr", 0.1157, 0.222, 0.7151], ["O", 0.9144, 0.8933, 0.8599], ["O", 0.717, 0.142, 0.9079], ["O", 0.3315, 0.6621, 0.6369]]}, "definitions": "The barrier for holes is the channel's valence edge less the insulator's, and that for electrons is the insulator's conduction edge less the channel's. By our own rule, the glass's valence edge passes over one filled level for every 20 anions, which in oxides usually puts it 0.2 to 0.7 eV under the highest, and with nitrogen can put it further. Its conduction edge passes over up to as many empty levels that are spread over fewer than ten atoms.", "run_times": ["r²SCAN and HSE06 on the channel's crystal (8 atoms): 8 s on 16 vCPUs (Intel Xeon).", "melt, quench and vibrations of the glass with PET-MAD, 6 runs (108 atoms): 1,157 to 1,258 s each on 4 vCPUs (Intel Xeon).", "r²SCAN relaxation of the glass in the DFT code, 6 runs (108 atoms): 94 to 515 s each on 16 vCPUs (AMD EPYC, Intel Xeon).", "levels of the glass in the DFT code, once with HSE06 and twice with dielectric-dependent PBE0, 6 runs (108 atoms): 250 to 481 s each on 16 vCPUs (AMD EPYC).", "melt and quench of the insulator on the channel with PET-MAD, 10 runs (280 atoms): 632 to 1,877 s each on 16 vCPUs (AMD EPYC, Intel Xeon).", "r²SCAN relaxation of the stack in the DFT code, 10 runs (376 atoms): 176 to 537 s each on 16 vCPUs (AMD EPYC, Intel Xeon)."]}